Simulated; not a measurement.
{"formula": "C10H10FNO3S", "space_group": "P-1", "property": "orbital make-up of the electronic states", "method": {"name": "r²SCAN+rVV10, with Löwdin's projections of the states", "program": "our DFT code", "known_error": "In our tests on 61 crystals, our DFT code and VASP agreed within 0.05 eV on a centre and 1 point on a share nine times in ten, but another choice of orbitals often changes a share by 10 to 60% of itself, and typically moves a centre by 0.1 eV, or by 0.3 for an early metal's d and 0.7 for a metal's p."}, "notes": ["Our DFT code projects the states on free atoms' orbitals, made orthogonal by Löwdin's method, and our own script averages over energy, so counts and shares are approximate.", "A shell's centre is the mean energy of the middle 80% of its filled states, over all its element's atoms, and its marks are the means around their 10% and 90% points. Its count includes its share of the bonds, so a formally empty shell has one too.", "What a shell has below the lowest energy that is counted, as in the 2s bands of N, O and F, is left out, so its count can be short.", "Energies are from the valence-band top, and states are counted down to −12 eV. A shell may have gaps between its marks, so its centre is a mean and needn't be a level. Weight in a distant band can pull a mark far out, and the centre too.", "The shares of the highest filled and the lowest empty state are means over any states that are degenerate with them. Those within 0.3 eV can differ, since a flatter band nearby can outweigh that state.", "The rest of the states lies in shells that aren't named, such as most elements' outer s, or in no orbital, as between the atoms."], "caution": "The crystal's structure or ground state is in some doubt; see the notes after the results.", "values": {"filled_shells": {"C 2p": {"electrons_per_atom": 2.7, "centre_eV": -5.15, "lower_mark_eV": -9.0, "upper_mark_eV": -1.3}, "H 1s": {"electrons_per_atom": 0.6, "centre_eV": -5.65, "lower_mark_eV": -9.5, "upper_mark_eV": -3.5}, "O 2p": {"electrons_per_atom": 4.7, "centre_eV": -3.41, "lower_mark_eV": -6.8, "upper_mark_eV": -0.4}, "N 2p": {"electrons_per_atom": 3.6, "centre_eV": -5.68, "lower_mark_eV": -10.0, "upper_mark_eV": -0.3}, "S 3p": {"electrons_per_atom": 2.7, "centre_eV": -4.46, "lower_mark_eV": -6.6, "upper_mark_eV": -0.4}, "F 2p": {"electrons_per_atom": 5.3, "centre_eV": -6.2, "lower_mark_eV": -9.6, "upper_mark_eV": -3.5}}, "shares_within_0.3_eV_of_the_valence_band_top_percent": {"C 2p": 40, "O 2p": 31, "N 2p": 16, "S 3p": 5, "F 2p": 2, "H 1s": 1, "the rest": 4}, "shares_within_0.3_eV_of_the_conduction_band_bottom_percent": {"C 2p": 61, "O 2p": 34, "N 2p": 1, "the rest": 3}, "shares_of_the_highest_filled_state_percent": {"C 2p": 44, "O 2p": 26, "N 2p": 17, "S 3p": 6, "F 2p": 2, "H 1s": 1, "the rest": 4}, "shares_of_the_lowest_empty_state_percent": {"C 2p": 60, "O 2p": 34, "N 2p": 1, "the rest": 4}}, "structure": {"cell": {"a": 7.291, "b": 8.323, "c": 8.851, "alpha": 105.5, "beta": 98.3, "gamma": 95.66}, "sites": [["C", "2i", 0.0202, 0.2566, 0.0905], ["C", "2i", 0.0878, 0.454, 0.7518], ["C", "2i", 0.2369, 0.0255, 0.6204], ["C", "2i", 0.279, 0.069, 0.7858], ["C", "2i", 0.3293, 0.105, 0.3735], ["C", "2i", 0.3372, 0.1185, 0.5423], ["C", "2i", 0.4197, 0.2017, 0.8706], ["C", "2i", 0.4785, 0.253, 0.6261], ["C", "2i", 0.4801, 0.2513, 0.3698], ["C", "2i", 0.4822, 0.7079, 0.21], ["H", "2i", 0.0293, 0.6073, 0.2103], ["H", "2i", 0.0812, 0.1441, 0.0982], ["H", "2i", 0.1114, 0.7774, 0.9944], ["H", "2i", 0.1196, 0.3426, 0.0584], ["H", "2i", 0.1184, 0.3766, 0.6407], ["H", "2i", 0.1297, 0.9212, 0.553], ["H", "2i", 0.213, 0.4868, 0.8435], ["H", "2i", 0.2049, -0.001, 0.8507], ["H", "2i", 0.3331, 0.5707, 0.4378], ["H", "2i", 0.4538, 0.2343, 0.9996], ["O", "2i", 0.1614, 0.4023, 0.3962], ["O", "2i", 0.2339, 0.0044, 0.2567], ["O", "2i", 0.4841, 0.7108, 0.7469], ["N", "2i", 0.4383, 0.673, 0.4751], ["S", "2i", 0.027, 0.6449, 0.7149], ["F", "2i", 0.3441, 0.5808, 0.1274]], "relaxed_in": "r²SCAN+rVV10", "starting_structure": "a measured one from the Crystallography Open Database"}, "ground_state": {"method": "r²SCAN+rVV10", "program": "our DFT code", "energy_above_hull_meV_per_atom": 276, "magnetic_order": "none"}, "notes_on_the_results": {"notes": ["The remaining notes are on the crystal's structure and ground state.", "Its volume ends 5% smaller than in the measured structure from which it began. The calculation leaves out thermal and zero-point expansion.", "In our tests on crystals of molecules, so narrow a gap in r²SCAN+rVV10 was typically 25 to 40% narrower than HSE06's, which may itself be too narrow."]}, "run_times": {"this_property": ["Our DFT code, r²SCAN+rVV10 single point with density of states (52 atoms, 48 k-points, 392-point k-mesh for the density of states): 63 s on 16 vCPUs (AMD EPYC)."]}}